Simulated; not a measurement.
{"formula": "K5NaCl6", "space_group": "C2/m", "property": "spin–orbit splittings at the band edges", "method": {"name": "r²SCAN with spin–orbit coupling", "program": "dft", "known_error": "In our tests on 11 semiconductors with no atom heavier than tellurium, r²SCAN's split-off energies were typically 5% under the measured ones (in Carrier and Wei, arXiv:cond-mat/0403409), while its gaps are usually too narrow, and its spin splittings have had only one test against measurement (Sakano et al., arXiv:1205.3005)."}, "notes": ["The bands, and so the gap, were made self-consistent with spin–orbit coupling, with no atom moved.", "The crystal has an inversion, which with time reversal keeps every level twofold, so no band's spins are split.", "The remaining notes are on the crystal's structure and ground state.", "The gap of a halide in r²SCAN+rVV10 is typically 25 to 35% too narrow, by our tests."], "caution": "Some of these results are doubtful; see the notes after them.", "structure": {"cell": {"a": 7.516, "b": 13.01, "c": 7.505, "beta": 109.55}, "sites": [["K", "2a", 0, 0, 0], ["K", "4g", 0, 0.3302, 0], ["K", "4h", 0, 0.166, 0.5], ["Na", "2d", 0, 0.5, 0.5], ["Cl", "4i", 0.2644, 0, 0.7402], ["Cl", "8j", 0.2383, 0.3415, 0.7399]], "relaxed_in": "r²SCAN+rVV10", "starting_structure": "a calculated one from the Alexandria database"}, "values": {"r²SCAN_gap_without_the_coupling_eV": 5.86, "r²SCAN_gap_with_the_coupling_eV": 5.82, "valence_top_at": "Γ", "conduction_bottom_at": "Γ", "valence_spin_splitting_meV": 0, "valence_spin_splitting_coefficient_α_eV_Å": 0, "conduction_spin_splitting_meV": 0, "conduction_spin_splitting_coefficient_α_eV_Å": 0}, "ground_state": {"method": "r²SCAN+rVV10", "program": "dft", "energy_above_hull_meV_per_atom": 14, "magnetic_order": "none"}, "notes_on_the_results": {"notes": ["Without the coupling, the valence edge at Γ has three levels within 12 meV. With it, the second pair of levels there lies 7.0 meV lower than the first, and the third 125 meV lower. The closest fit to one threefold level has a split-off energy of 121 meV. That doesn't count as a value, since without the coupling another level lies only 276 meV beyond them, and may be among those pairs.", "Without the coupling, the conduction edge isn't a threefold level that lies clear of the other bands, so it gets no split-off energy."]}, "run_times": {"this_property": ["r²SCAN single point, 2 runs (12 atoms): 5 s (3×3×3 k-mesh) and 16 s (5×5×5 k-mesh) on 4 vCPUs (AMD EPYC).", "r²SCAN single point with band energies (12 atoms, 3×3×3 k-mesh, bands at 76 k-points): 5 s on 16 vCPUs (AMD EPYC).", "r²SCAN single point with band energies (12 atoms, 3×3×3 k-mesh, bands at 5 k-points): 6 s on 4 vCPUs (AMD EPYC).", "r²SCAN+SOC single point with band energies (12 atoms, 3×3×3 k-mesh, with a search for the band edges over many further k-points): 6 s on 16 vCPUs (AMD EPYC).", "Together these used 4.7 vCPU-minutes."]}}